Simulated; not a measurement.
{"formula": "Ag2SnSe2S", "space_group": "Cmc2_1", "property": "point defect", "of": {"defect": "interstitial H"}, "method": {"name": "r²SCAN+rVV10 supercell at one k-point, searched from several starting structures in PBEsol, corrected for its size, and set against HSE06's band edges", "program": "VASP 6.6.1, with our DFT code for the band edges and the permittivity, and pydefect 0.10.1 for the correction", "known_error": "Hydrogen's levels were 0.07 eV from measured ones on average in eight semiconductors; formation energies were 0.5 eV off for Schottky and Frenkel pairs, nearly all in halides, and a like calculation of neutral oxygen vacancies was 0.8 eV off."}, "notes": ["Charges from +1 to −1 were calculated, in a supercell of 48 atoms whose images lie 10.0 Å apart. There, at one mean-value k-point, away from Γ, VASP relaxed twelve defect structures with PBEsol, and then, with r²SCAN+rVV10, the best at each charge that the defect held. A relaxation stops, often at its first step in the second functional, once it is predicted to gain under 4 meV more in the first or 8 meV in the second, and that gain is counted. One that runs out of steps may have up to 50 meV left. The size correction (after Kumagai and Oba) uses a static permittivity of 10.4 to 13.2 by axis, from our DFT code's perturbation theory with r²SCAN. That functional gives this crystal a direct gap of only 0.35 eV, so the permittivity is a rough one, from a coarse k-mesh that avoids the points of high symmetry.", "H₂ is taken as no richer than at 1000 K and 1 bar, and all else is at 0 K. Steam and hydrogen's other gaseous compounds are counted only as solids at 0 K, so in a crystal that hydrogen reduces easily the true formation energy is higher.", "The remaining notes are on the crystal's structure and ground state.", "r²SCAN+rVV10 puts Cu's and Ag's filled d levels too high, so such a compound's gap is typically 0.6 to 1.1 eV too narrow, and can close."], "caution": "Some of these results are doubtful; see the notes after them.", "structure": {"cell": {"a": 12.493, "b": 7.324, "c": 6.826}, "sites": [["Ag", "8b", 0.1465, 0.1598, 0], ["Sn", "4a", 0, 0.3315, 0.4779], ["Se", "8b", 0.1699, 0.178, 0.3801], ["S", "4a", 0, 0.3517, 0.8466]], "relaxed_in": "r²SCAN+rVV10", "starting_structure": "a calculated one from the Alexandria database"}, "values": {"host_band_gap_eV": 0.81, "stable_charges": [1, 0], "transition_levels": [{"charges": "+1/0", "above_valence_band_eV": 0.8, "below_conduction_band_eV": 0.01, "kind": "shallow donor"}], "formation_energy_with_fermi_level_at_valence_band_top_eV": {"+1": 0.67, "0": 1.48, "-1": 2.3}, "formation_energy_with_fermi_level_in_mid_gap_eV": 1.08, "growth_for_these_energies": {"favours_the_defect": "most", "chemical_potentials_from_elements_at_0_K_eV": {"H": -0.71}, "in_equilibrium_with": ["H₂ gas at 1000 K and 1 bar"]}}, "ground_state": {"method": "r²SCAN+rVV10", "program": "our DFT code", "energy_above_hull_meV_per_atom": 39, "magnetic_order": "none"}, "notes_on_the_results": {"notes": ["Aligned by the mean electrostatic potential, HSE06's valence-band top lies 0.38 eV below r²SCAN+rVV10's, and its conduction-band bottom 0.22 eV above r²SCAN+rVV10's, whose gap is 0.21 eV with the supercell's settings. These values leave out spin–orbit coupling, which hardly changes the ground state's gap. Unless it is said below, a deep level stays put while those edges move, so its depth changes by that edge's shift.", "The level (+1/0) is shallow: no deeper state of its electron was found by a search that began in PBEsol, and a hydrogen-like model with a calculated band mass of 0.1 free-electron masses binds it by roughly 0.011 eV. No negative state was found to be stable in the gap (though −1 misses by only 0.01 eV).", "At a charge of +1, it has 1 Se at 1.47 Å, and one Ag atom has moved 0.8 Å away from it.", "At a charge of −1 it or the atoms near it can rearrange, but the best such structure that was found misses being stable by 0.01 eV where it comes nearest: it has 1 Se at 1.52 Å, and one Se atom has moved 0.9 Å towards it.", "At a charge of −1 at least one starting structure didn't settle, or rearranged the whole cell, and is left out.", "Only its likeliest places were calculated, so a lower one may have been missed. With so narrow a gap in r²SCAN the bands are far from parabolic, so the band mass is rough, and so is a shallow level's depth. Only the nearest neighbours are listed, so longer bonds may be left out."]}, "run_times": {"this_property": ["Our DFT code, r²SCAN single point, 2 runs (12 atoms): 26 s (36 k-points) and 39 s (120 k-points) on 4 vCPUs (Intel Xeon).", "Our DFT code, r²SCAN single point with band energies (12 atoms, 72 k-points, bands at 84 k-points): 13 s on 16 vCPUs (AMD EPYC).", "Our DFT code, r²SCAN single point with band energies, 2 runs (12 atoms): 22 s (64 k-points, bands at 4 k-points) and 36 s (72 k-points, bands at 8 k-points) on 4 vCPUs.", "Our DFT code, HSE06 single point with band energies, 2 runs (12 atoms, 60 k-points): 3.0 min (bands at 1 k-point) and 5.2 min (bands at 5 k-points) on 16 vCPUs (AMD EPYC).", "Our DFT code, HSE06 single point (12 atoms, 60 k-points): 1.9 min on 16 vCPUs (AMD EPYC).", "Our DFT code, r²SCAN DFPT permittivity and Born charges with their ground state (12 atoms, 36 k-points): 4.1 min on 16 vCPUs (AMD EPYC).", "Our DFT code, r²SCAN DFPT Γ-point phonons with their ground state (12 atoms, 36 k-points): 16 min on 16 vCPUs (AMD EPYC).", "pydefect, finite-size charge corrections, 15 runs: 2 to 4 s each on 4 vCPUs (Intel Xeon), summing to 33 s.", "Its runs, timed or not, include those on the perfect crystal, and any on an element, but not those behind its hull of competing phases."]}}